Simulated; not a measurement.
{"material": "amorphous SiO₂/largely crystalline HfO₂ with an oxide layer of 50% Be and 50% Sn", "family": "dipole layers between amorphous silica and largely crystalline hafnia", "design": {"dopant": "Sn", "codopant": "Be", "share": 50}, "added_cations_1e14_per_cm2": {"Be": 3.63, "Sn": 3.63}, "method": "Learned potentials made this structure. NEP89 quenched the two films, and PET-MAD relaxed them, and then, with every mass set to 25 u, melted the middle of the stack at 5000 K, held it at 3200 K for 4.5 ps, cooled it to 1400 K in 9 ps and then to 100 K, and relaxed it. r²SCAN at 500 eV (PAW, Γ point, dipole correction) then relaxed it for up to 12 steps, towards 0.12 eV/Å. Atoms tagged 0 stayed where the potentials put them, and those tagged 2 moved as one body. The undoped stacks' and crystalline oxides' values were calculated beforehand in the DFT code, with the same PAW files. A threshold shift is the vacuum step of a blank, which is the same stack with a layer of HfO₂, less this stack's.", "check_against_measurements": "This method missed its check: for six elements, differences between mean shifts were 0.32 V off, where 0.25 was allowed and predicting no change gives 0.44. That supports a large change's direction, and not its size. The other quantities are unchecked. No measured shift was compared for Be. No measured shift was compared for Sn.", "limits": "There is no silicon channel, gate metal or fixed charge, and the layer was put at the interface by hand. The potentials have no explicit long-range electrostatics. PET-MAD's energies favour large dipoles more than r²SCAN's do, so it probably exaggerates differences between layers. The slab's free faces can set its gap. The melt's height is fixed by an assumed volume for each oxide, which the added thickness mostly repeats.", "note": "This is one small glass. Its step scatters from glass to glass by 0.6 to 1.2 V, depending on the layer, so only the mean of many is a prediction. A state's shares are as the DFT code divides it among the atoms, and another division would give other shares.", "zero_of_the_shifts": "The blank only adds HfO₂ to HfO₂, which should shift nothing, yet its vacuum step lies 0.26 ± 0.05 V from that of the stack with no layer, for an unknown cause. So the zero of these shifts is unsure by about that much, and those from the blank were mostly more negative than the measured ones.", "threshold_shift_of_all_cells_V": {"mean": -0.002, "standard_error": 0.074, "cells": 120, "mean_from_the_stack_with_no_layer": 0.257}, "r2SCAN": {"vacuum_step_hafnia_less_silica_eV": -1.869, "slab_gap_eV": 2.99, "highest_filled_state_shares": {"O": 0.94, "Si": 0.03, "Hf": 0.0, "Be": 0.02, "Sn": 0.0}, "lowest_empty_state_shares": {"O": 0.57, "Si": 0.01, "Hf": 0.07, "Be": 0.02, "Sn": 0.33}, "threshold_shift_V": 0.229, "largest_force_left_eV_per_angstrom": 0.076, "dopants": {"Be": {"effective_coordination_number": 3.14, "oxygen_bond_angstrom": 1.622, "share_of_its_oxygens_on_Si": 0.43, "share_of_its_oxygens_on_Hf": 0.64}, "Sn": {"effective_coordination_number": 4.54, "oxygen_bond_angstrom": 2.016, "share_of_its_oxygens_on_Si": 0.33, "share_of_its_oxygens_on_Hf": 0.72}}, "Si_O_Si_bridges": 41, "oxygens_on_one_Si": 14, "O_O_bonds": 0}, "HSE06_on_that_structure": {"vacuum_step_hafnia_less_silica_eV": -1.968, "slab_gap_eV": 4.141}, "structure_from_the_learned_potentials": {"cell_angstrom": [10.5, 10.5, 28.0], "elements": "O O Si O Si O Si O O O O Si O Si O O Si O O O O O O Si O O O O Si O O O Si Si Si O O Si O O Si O Si O O Si Si O O Si O Si Si O Si Si O O O O O O O O O O O Si O O Si Si O O Hf Hf O O O Hf Hf O O O O Hf Hf O Hf O Hf Hf O O O O O O O Hf Hf O O O O O O O O O Hf Hf O O O Hf Hf O O Hf O Hf O O O O Hf O Hf Hf O Hf Hf O O O O O Hf O Hf O O O Be O Sn Sn O O O O O O Be O Be O Sn O Be O Sn O", "tags": "00001100111011010101000000110000100001011011001110101111010001100100101011122122111212212221211121221111211112211212122221222111222112221212122111111111111111111111", "positions_angstrom": [[2.664, 7.051, 7.32], [5.564, 3.476, 7.791], [6.219, 0.589, 6.821], [2.446, 10.055, 8.731], [4.308, 4.203, 11.581], [5.622, 0.303, 9.981], [6.163, 3.412, 6.291], [1.375, 8.033, 5.287], [9.827, 8.456, 11.538], [6.723, 6.666, 9.884], [0.92, 0.444, 13.989], [8.824, 4.387, 7.109], [5.078, 5.628, 11.613], [4.076, 6.69, 15.049], [7.292, 1.156, 7.933], [0.496, 5.77, 11.245], [5.41, 6.345, 5.797], [4.111, 7.116, 9.661], [6.736, 7.254, 5.488], [8.108, 10.01, 10.018], [0.376, 8.959, 7.539], [8.032, 5.595, 7.789], [9.531, 3.603, 8.349], [0.558, 3.048, 8.371], [3.46, 4.846, 8.37], [6.916, 9.828, 6.087], [4.854, 3.321, 12.836], [6.032, 3.541, 15.285], [0.179, 8.973, 5.94], [4.008, 6.889, 5.103], [3.392, 2.081, 8.392], [5.607, 4.732, 5.474], [1.159, 4.24, 11.267], [7.649, 8.38, 6.279], [3.836, 6.4, 8.247], [9.908, 4.815, 5.968], [5.872, 1.86, 5.824], [9.473, 9.971, 10.903], [5.21, 6.528, 7.396], [1.207, 7.901, 9.813], [4.591, 3.658, 14.418], [7.77, 8.082, 7.889], [5.36, 6.929, 10.709], [9.313, 6.816, 9.612], [9.162, 8.438, 5.641], [3.307, 0.58, 7.769], [7.921, 6.799, 8.834], [9.335, 0.669, 12.014], [0.491, 3.309, 12.399], [0.934, 4.253, 5.863], [2.714, 4.469, 11.634], [4.21, 3.451, 8.655], [7.157, 0.814, 9.592], [6.82, 0.213, 12.814], [1.062, 9.286, 8.961], [7.263, 10.145, 14.294], [0.987, 2.714, 5.241], [4.634, 3.408, 10.217], [1.383, 4.032, 7.392], [1.86, 5.415, 5.23], [4.829, 0.07, 7.517], [1.079, 3.351, 9.876], [7.504, 1.979, 10.626], [2.594, 0.757, 6.314], [7.766, 3.491, 6.309], [4.103, 5.216, 14.365], [0.278, 0.039, 5.434], [2.464, 6.873, 5.7], [5.507, 8.202, 11.67], [0.528, 1.597, 7.623], [10.485, 7.191, 10.631], [1.073, 1.298, 6.093], [3.608, 10.447, 12.778], [8.212, 2.63, 13.326], [8.945, 5.062, 18.663], [2.574, 8.646, 22.476], [1.104, 8.649, 21.082], [0.962, 8.298, 14.448], [9.074, 8.657, 20.875], [2.576, 1.644, 22.475], [8.865, 8.572, 18.666], [7.718, 10.307, 18.972], [2.237, 2.318, 17.41], [1.428, 10.397, 22.897], [2.647, 5.166, 18.602], [2.575, 5.142, 22.473], [10.492, 3.395, 21.36], [10.213, 3.301, 19.013], [7.829, 5.148, 22.46], [3.873, 6.895, 22.846], [5.238, 6.896, 21.37], [8.753, 1.573, 18.775], [3.872, 10.395, 22.851], [4.786, 3.369, 19.231], [7.98, 5.873, 14.245], [6.142, 10.405, 15.368], [9.075, 1.646, 20.878], [7.397, 8.628, 17.194], [1.107, 5.145, 21.077], [5.236, 10.396, 21.373], [6.008, 7.064, 17.564], [10.187, 1.316, 17.246], [1.916, 8.36, 18.044], [4.752, 1.635, 17.171], [3.821, 8.65, 20.89], [3.513, 2.66, 15.033], [7.714, 6.701, 18.705], [5.286, 5.164, 17.701], [0.071, 5.117, 17.135], [6.35, 8.647, 21.077], [5.239, 3.395, 21.37], [1.602, 6.382, 17.643], [8.768, 0.242, 14.657], [6.352, 1.644, 21.083], [7.63, 3.412, 19.083], [10.494, 6.896, 21.359], [3.674, 8.846, 18.863], [9.125, 6.9, 22.828], [6.682, 10.394, 22.895], [7.827, 8.648, 22.462], [9.078, 5.148, 20.875], [6.262, 10.38, 17.403], [1.428, 3.396, 22.897], [9.124, 10.399, 22.838], [3.824, 1.643, 20.889], [10.274, 6.846, 19.105], [1.06, 10.283, 17.591], [7.371, 1.63, 17.263], [7.83, 1.645, 22.466], [10.49, 10.399, 21.363], [3.872, 3.392, 22.846], [3.632, 1.705, 18.834], [6.236, 3.369, 17.528], [6.352, 5.148, 21.076], [6.683, 3.4, 22.891], [1.431, 6.894, 22.891], [4.844, 7.14, 19.25], [9.123, 3.398, 22.831], [2.519, 9.682, 14.268], [3.824, 5.142, 20.89], [10.2, 1.89, 13.49], [1.106, 1.647, 21.081], [6.684, 6.898, 22.89], [4.975, 0.025, 19.205], [7.08, 7.02, 14.597], [2.434, 0.084, 19.021], [5.192, 10.122, 11.746], [9.746, 9.008, 14.89], [0.19, 10.29, 9.888], [3.649, 7.988, 14.209], [3.048, 6.561, 16.297], [2.611, 0.106, 16.092], [7.955, 4.439, 16.848], [9.98, 3.154, 15.188], [7.862, 1.632, 12.07], [4.854, 8.794, 17.287], [3.332, 1.666, 16.164], [7.776, 8.504, 14.314], [0.461, 3.155, 16.997], [10.245, 10.245, 19.224], [4.137, 4.942, 18.942], [5.722, 6.912, 15.458], [8.036, 4.023, 14.812], [10.047, 8.946, 16.904]]}, "structure_after_r2SCAN": {"cell_angstrom": [10.5, 10.5, 28.0], "elements": "O O Si O Si O Si O O O O Si O Si O O Si O O O O O O Si O O O O Si O O O Si Si Si O O Si O O Si O Si O O Si Si O O Si O Si Si O Si Si O O O O O O O O O O O Si O O Si Si O O Hf Hf O O O Hf Hf O O O O Hf Hf O Hf O Hf Hf O O O O O O O Hf Hf O O O O O O O O O Hf Hf O O O Hf Hf O O Hf O Hf O O O O Hf O Hf Hf O Hf Hf O O O O O Hf O Hf O O O Be O Sn Sn O O O O O O Be O Be O Sn O Be O Sn O", "tags": "00001100111011010101000000110000100001011011001110101111010001100100101011122122111212212221211121221111211112211212122221222111222112221212122111111111111111111111", "positions_angstrom": [[2.664, 7.051, 7.32], [5.564, 3.476, 7.791], [6.219, 0.589, 6.821], [2.446, 10.055, 8.731], [4.342, 4.204, 11.55], [5.618, 0.327, 9.943], [6.163, 3.412, 6.291], [1.375, 8.033, 5.287], [9.838, 8.434, 11.533], [6.741, 6.665, 9.88], [0.781, 0.229, 14.037], [8.824, 4.387, 7.109], [5.102, 5.631, 11.601], [4.222, 6.643, 14.91], [7.292, 1.156, 7.933], [0.511, 5.737, 11.244], [5.41, 6.345, 5.797], [4.118, 7.118, 9.661], [6.736, 7.254, 5.488], [8.092, 9.982, 10.002], [0.376, 8.959, 7.539], [8.032, 5.595, 7.789], [9.531, 3.603, 8.349], [0.558, 3.048, 8.371], [3.46, 4.846, 8.37], [6.916, 9.828, 6.087], [4.935, 3.277, 12.745], [6.117, 3.496, 15.168], [0.179, 8.973, 5.94], [4.008, 6.889, 5.103], [3.392, 2.081, 8.392], [5.607, 4.732, 5.474], [1.193, 4.216, 11.261], [7.649, 8.38, 6.279], [3.836, 6.4, 8.247], [9.908, 4.815, 5.968], [5.872, 1.86, 5.824], [9.463, 9.93, 10.868], [5.21, 6.528, 7.396], [1.222, 7.888, 9.814], [4.671, 3.6, 14.32], [7.77, 8.082, 7.889], [5.379, 6.932, 10.693], [9.334, 6.812, 9.602], [9.162, 8.438, 5.641], [3.307, 0.58, 7.769], [7.936, 6.798, 8.828], [9.344, 0.618, 11.986], [0.563, 3.237, 12.383], [0.934, 4.253, 5.863], [2.747, 4.458, 11.63], [4.21, 3.451, 8.655], [7.166, 0.809, 9.571], [6.828, 0.228, 12.726], [1.07, 9.271, 8.953], [7.305, 10.095, 14.176], [0.987, 2.714, 5.241], [4.66, 3.406, 10.198], [1.383, 4.032, 7.392], [1.86, 5.415, 5.23], [4.829, 0.07, 7.517], [1.096, 3.341, 9.871], [7.538, 1.971, 10.592], [2.594, 0.757, 6.314], [7.766, 3.491, 6.309], [4.174, 5.152, 14.281], [0.278, 0.039, 5.434], [2.464, 6.873, 5.7], [5.545, 8.211, 11.649], [0.528, 1.597, 7.623], [10.503, 7.163, 10.628], [1.073, 1.298, 6.093], [3.535, 10.394, 12.623], [8.273, 2.62, 13.237], [9.053, 5.048, 18.488], [2.692, 8.607, 22.295], [1.221, 8.61, 20.901], [1.046, 8.151, 14.302], [9.192, 8.618, 20.694], [2.694, 1.605, 22.294], [8.988, 8.541, 18.467], [7.84, 10.268, 18.792], [2.326, 2.237, 17.245], [1.546, 10.358, 22.715], [2.734, 5.123, 18.413], [2.693, 5.103, 22.292], [10.61, 3.356, 21.179], [10.332, 3.28, 18.846], [7.946, 5.109, 22.279], [3.991, 6.856, 22.664], [5.356, 6.858, 21.189], [8.847, 1.533, 18.601], [3.99, 10.356, 22.67], [4.892, 3.319, 19.05], [8.08, 5.848, 14.046], [6.15, 10.301, 15.226], [9.193, 1.608, 20.697], [7.51, 8.584, 17.028], [1.224, 5.106, 20.896], [5.354, 10.357, 21.191], [6.125, 7.012, 17.399], [10.285, 1.292, 17.091], [2.014, 8.318, 17.893], [4.835, 1.566, 16.995], [3.938, 8.611, 20.708], [3.581, 2.601, 14.904], [7.831, 6.671, 18.546], [5.364, 5.126, 17.538], [0.185, 5.079, 16.95], [6.468, 8.609, 20.895], [5.357, 3.356, 21.188], [1.705, 6.356, 17.453], [8.742, 0.278, 14.602], [6.47, 1.606, 20.902], [7.748, 3.384, 18.908], [10.611, 6.858, 21.177], [3.787, 8.8, 18.686], [9.243, 6.861, 22.647], [6.8, 10.355, 22.713], [7.945, 8.609, 22.28], [9.196, 5.11, 20.694], [6.363, 10.328, 17.241], [1.546, 3.358, 22.715], [9.241, 10.36, 22.657], [3.942, 1.604, 20.708], [10.396, 6.807, 18.912], [1.167, 10.252, 17.432], [7.451, 1.598, 17.106], [7.948, 1.606, 22.284], [10.608, 10.36, 21.182], [3.99, 3.353, 22.664], [3.736, 1.65, 18.664], [6.328, 3.334, 17.373], [6.47, 5.109, 20.894], [6.801, 3.361, 22.71], [1.548, 6.855, 22.71], [4.97, 7.108, 19.08], [9.241, 3.359, 22.65], [2.592, 9.524, 14.145], [3.942, 5.104, 20.708], [10.202, 1.84, 13.442], [1.224, 1.609, 20.899], [6.802, 6.859, 22.708], [5.091, -0.018, 19.032], [7.223, 7.03, 14.408], [2.551, 0.033, 18.854], [5.188, 10.118, 11.681], [9.926, 9.145, 14.655], [0.182, 10.267, 9.872], [3.776, 7.92, 14.044], [3.218, 6.583, 16.179], [2.722, 0.028, 15.912], [8.023, 4.462, 16.688], [10.044, 3.133, 15.089], [7.864, 1.592, 12.026], [4.966, 8.737, 17.121], [3.443, 1.57, 16.004], [7.899, 8.504, 14.135], [0.576, 3.123, 16.867], [10.363, 10.207, 19.049], [4.227, 4.881, 18.748], [5.86, 6.875, 15.283], [8.113, 4.033, 14.68], [10.162, 8.953, 16.7]]}, "run_times": ["melt and quench of 2 cells with the learned potential PET-MAD, 64 runs (164 atoms): 2,167 to 7,486 s each on 4 vCPUs (AMD EPYC, Intel Xeon).", "r²SCAN relaxation, 128 runs (164 atoms): 135 to 988 s each on 16 vCPUs (AMD EPYC, Intel Xeon).", "HSE06 single point, 4 runs (164 atoms): 730 to 1,393 s each on 16 vCPUs (AMD EPYC, Intel Xeon)."]}